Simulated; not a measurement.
{"formula": "TaWFe4", "space_group": "F-43m", "property": "plasma frequency and Fermi velocity", "method": {"name": "r²SCAN", "program": "The DFT code and BoltzTraP2 26.3.1", "known_error": "In our tests on 28 metals, its plasma frequencies missed the measured ones by 13% in the median and were mostly too high, most of all in the magnets Fe and FeSn, at 1.7 and 2.6 times the measured."}, "notes": ["BoltzTraP2 interpolated the bands from 104 irreducible k-points. The sums over the Fermi surface are at 300 K, without spin–orbit coupling. The plasma frequency is Drude's, unscreened. All electrons are taken to have one mean free path λ, which isn't calculated. Correlations that make electrons heavier are left out.", "These are the figures of the magnetic order that is given, and can change much with that order.", "The remaining notes are on the crystal's structure and ground state.", "r²SCAN puts the magnetic metals Cr, Fe and Co too low in energy beside many of their compounds, so one that has been made can seem unstable, most of all where that element is among its competing phases.", "r²SCAN can give a metal moments that are too large, or that the real one lacks, and can choose the wrong order."], "structure": {"cell": {"a": 6.808}, "sites": [["Ta", "4a", 0, 0, 0], ["W", "4c", 0.25, 0.25, 0.25], ["Fe", "16e", 0.6247, 0.6247, 0.6247]], "relaxed_in": "r²SCAN", "starting_structure": "a calculated one from the Alexandria database"}, "values": {"plasma_frequency_eV": 3.22, "rms_fermi_velocity_1e5_m_per_s": 3.32, "resistivity_times_mean_free_path_1e-16_ohm_m2": 16.4, "spin_polarisation_of_current_percent": -47}, "ground_state": {"method": "r²SCAN", "program": "dft", "energy_above_hull_meV_per_atom": 69, "magnetic_order": "ferromagnetic"}, "notes_on_the_results": {"notes": ["The mean plasma frequency is 1.67 eV for the majority spin and 2.76 eV for the minority spin, which add in squares. In these sums the two spins have 0.19 and 0.28 states per eV and atom, with root-mean-square velocities of 2.70 and 3.68 × 10⁵ m/s. With one relaxation time, the current's spin polarisation is 47%, in favour of the minority spin."]}, "run_times": {"this_property": ["r²SCAN single point with band energies, 2 runs (6 atoms, 10×10×10 k-mesh, spin-polarised): 18 s (bands at 45 k-points) and 18 s (bands at 104 k-points) on 4 vCPUs (AMD EPYC).", "r²SCAN single point with band energies (6 atoms, 10×10×10 k-mesh, bands at 320 k-points, spin-polarised): 19 s on 16 vCPUs (AMD EPYC).", "BoltzTraP2, band interpolation and Boltzmann transport, 2 runs (6 atoms, 9 bands): 8 s (45 irreducible k-points) and 9 s (104 irreducible k-points) on 4 vCPUs (Intel Xeon).", "Together these used 8.6 vCPU-minutes."]}}